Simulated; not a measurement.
{"formula": "V2PtN", "space_group": "Cmcm", "property": "orbital make-up of the electronic states", "method": {"name": "r²SCAN, with Löwdin's projections of the states", "program": "our DFT code", "known_error": "In our tests on 61 crystals, our DFT code and VASP agreed within 0.05 eV on a centre and 1 point on a share nine times in ten, but another choice of orbitals often changes a share by 10 to 60% of itself, and typically moves a centre by 0.1 eV, or by 0.3 for an early metal's d and 0.7 for a metal's p."}, "notes": ["Our DFT code projects the states on free atoms' orbitals, made orthogonal by Löwdin's method, and our own script averages over energy, so counts and shares are approximate.", "A shell's centre is the mean energy of the middle 80% of its filled states, over all its element's atoms, and its marks are the means around their 10% and 90% points. Its count includes its share of the bonds, so a formally empty shell has one too.", "What a shell has below the lowest energy that is counted, as in the 2s bands of N, O and F, is left out, so its count can be short.", "Energies are from the Fermi level, and states are counted down to −12 eV. A shell may have gaps between its marks, so its centre is a mean and needn't be a level. Weight in a distant band can pull a mark far out, and the centre too.", "Densities of states are of both spins, and are converged to about 5%, except beside narrow peaks and in dips. Those at the Fermi level are averaged over about 0.1 eV, so beside a steep edge they take in its tail.", "The rest of the states lies in shells that aren't named, such as most elements' outer s, or in no orbital, as between the atoms. Most metals' empty p shells aren't projected on, so their neighbours' counts and shares take in part of that weight.", "These states are calculated without spin–orbit coupling, which would split Pt 5d."], "caution": "The crystal's structure or ground state is in some doubt; see the notes after the results.", "values": {"filled_shells": {"V 3d": {"electrons_per_atom": 3.7, "centre_eV": -2.74, "lower_mark_eV": -6.7, "upper_mark_eV": -0.4}, "Pt 5d": {"electrons_per_atom": 8.8, "centre_eV": -4.15, "lower_mark_eV": -6.1, "upper_mark_eV": -1.9}, "N 2p": {"electrons_per_atom": 4.1, "centre_eV": -6.5, "lower_mark_eV": -7.9, "upper_mark_eV": -4.6}}, "states_at_the_fermi_level_per_eV_per_atom": 0.68, "mean_states_per_eV_per_atom_in_ranges_from_the_fermi_level": {"−1.5 to 0 eV": 0.65, "−0.3 to 0 eV": 0.68, "0 to 0.3 eV": 0.78, "0 to 1.5 eV": 1.08}, "shares_at_the_fermi_level_percent": {"V 3d": 82, "Pt 5d": 11, "N 2p": 3, "the rest": 4}, "states_at_the_fermi_level_per_eV_per_atom_of_its_element": {"V 3d": 1.12, "Pt 5d": 0.31, "N 2p": 0.079}}, "structure": {"cell": {"a": 2.777, "b": 16.115, "c": 4.12}, "sites": [["V", "4c", 0, 0.1128, 0.25], ["V", "4c", 0, 0.2879, 0.25], ["Pt", "4c", 0, 0.4491, 0.25], ["N", "4c", 0, 0.7011, 0.25]], "relaxed_in": "r²SCAN", "starting_structure": "a calculated one from the Alexandria database"}, "ground_state": {"method": "r²SCAN", "program": "our DFT code", "energy_above_hull_meV_per_atom": 74, "magnetic_order": "antiferromagnetic", "kind_of_order_is_decided_in_this_method": false}, "notes_on_the_results": {"notes": ["Within 1.5 eV of the Fermi level the density of states, per eV and atom and averaged over about 0.1 eV, is highest (1.39) at +1.40 eV. Within 1.5 eV of the Fermi level it is lowest (0.52) at −0.60 eV.", "The remaining notes are on the crystal's structure and ground state.", "The magnetic order is undecided, since the lowest states are too close to rank with confidence. DFT often gives a metal weak moments that the real one lacks, so this one's may not be real."]}, "run_times": {"this_property": ["Our DFT code, r²SCAN single point with density of states (16 atoms, 320 k-points, 1,800-point k-mesh for the density of states, spin-polarised): 5.8 min on 16 vCPUs (Intel Xeon)."]}}